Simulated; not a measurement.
{"formula": "Ce3As2N2", "space_group": "C2/m", "property": "refractive index and optical absorption", "method": {"name": "r²SCAN by independent particles, moved to HSE06's gap, without excitons, local fields, phonons or spin–orbit coupling", "program": "dft", "known_error": "In our tests on 54 crystals with direct gaps over 1.2 eV, it missed the refractive index measured below the gap by 3% on average, while Abbe numbers were about a quarter too high, and absorption near the edge was often only half the measured."}, "notes": ["r²SCAN misplaces the f levels of Ce, so the transitions from or to them are unreliable.", "The onsets share the error of HSE06's gap. In our three tests on gaps that end in an empty f level, HSE06 without spin–orbit coupling lay 0 to 1.1 eV above the measured optical gap.", "Coordinates of k are in the reciprocal axes of the conventional cell."], "caution": "The crystal's structure or ground state is in some doubt; see the notes after the results.", "structure": {"cell": {"a": 12.378, "b": 3.951, "c": 7.046, "beta": 122.09}, "sites": [["Ce", "2a", 0, 0, 0], ["Ce", "4i", 0.1917, 0, 0.7474], ["As", "4i", 0.4361, 0, 0.6545], ["N", "4i", 0.204, 0, 0.0863]], "relaxed_in": "r²SCAN", "starting_structure": "a calculated one from the Alexandria database"}, "values": {"refractive_index_at_long_wavelengths": 4.34, "electronic_permittivity": 18.8, "refractive_index_at_589_nm": 3.62, "refractive_index_at_589_nm_by_polarisation": {"nearly perpendicular to the ab plane": 3.41, "along b": 3.81, "at 9° from a": 3.66}, "birefringence_at_long_wavelengths": 0.624, "birefringence_at_589_nm": 0.401, "abbe_number": null, "onset_of_direct_absorption_at_1_per_μm_eV": 0.93, "onset_above_band_gap_eV": 0.25, "onset_of_direct_absorption_at_10_per_μm_eV": 1.04, "direct_absorption_at_589_nm_per_μm": 53, "efficiency_of_an_ideal_solar_cell_0.5_μm_thick_by_direct_absorption_percent": 19.1}, "ground_state": {"method": "r²SCAN", "program": "dft", "energy_above_hull_meV_per_atom": 19, "magnetic_order": "none"}, "notes_on_the_results": {"notes": ["Every transition is moved up by 0.36 eV, which makes the least direct gap 0.89 eV, as in HSE06. The band gap in HSE06 is 0.68 eV, and without phonons nothing is absorbed between the two.", "The transition across r²SCAN's least direct gap, at a point near k = (0, 0.11, 0), is weak: its Kane energy 2|p|²/m is 0.01 eV, as a mean over polarisations. The first transition at that point whose mean Kane energy is 1 eV or more lies 1.97 eV higher.", "Some polarisation reaches 1 per μm at 0.91 eV, and at 0.99 eV all of them do, a spread of 0.08 eV. The first polarisation lies nearly perpendicular to the ab plane and the last nearly perpendicular to the bc plane, 69° apart.", "Up to 8 eV, the mean ε₂, smoothed by 0.1 eV, has peaks of 20 at 1.4 eV and 9.1 at 4.9 eV.", "Light of 589 nm lies above the direct gap, so the index there is the real part of a complex one, which we haven't tested and which can change fast with the wavelength. The mean index doesn't rise from 656 nm to 486, where it is 3.99 and 3.27, so it has no Abbe number.", "Sunlight (AM1.5G) offers 61.1 mA/cm² above the band gap of 0.68 eV, of which a film 500 nm thick on a mirror, with no reflection at its front, absorbs 51.6 by direct transitions. With only the radiative loss of a perfect absorber with that gap, a film's efficiency would be 19.1%.", "The remaining notes are on the crystal's structure and ground state.", "In r²SCAN, a gap as narrow as this crystal's is often half the real one, or less."]}, "run_times": {"this_property": ["HSE06 single point with band energies (7 atoms, 108 k-points, bands at 9 k-points): 2.5 min on 16 vCPUs (AMD EPYC).", "HSE06 single point (7 atoms, 108 k-points): 43 s on 16 vCPUs (Intel Xeon).", "r²SCAN single point with independent-particle optics (7 atoms, 225 k-points, 103 bands, k·p interpolation between the k-points): 73 s on 4 vCPUs (AMD EPYC).", "r²SCAN single point with independent-particle optics (7 atoms, 225 k-points, 1 k-point for the optics, 47 empty bands): 28 s on 4 vCPUs (AMD EPYC).", "Together these used 58 vCPU-minutes."]}}